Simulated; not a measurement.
{"material": "LuCuSn", "space_group": "P6_3/mmc (194)", "method": "Plane-wave PAW DFT in our DFT code, on a perfect, fully ordered crystal, which may really be disordered, or stable only at another pressure or temperature. The main method, r²SCAN, relaxed it at 0 K within its space group, and searched its primitive cell for a lower electronic or magnetic state. Its Fermi surface is in r²SCAN, PBEsol, LAK (the meta-GGA of Lebeda, Aschebrock and Kümmel), HSE06 and r²SCAN with spin–orbit coupling, all from that structure and any moments, with no further search. Spin–orbit coupling is left out unless it's named. The interpolated bands were cut into sheets at a row of energies, for a thermal mean at 295 K, and Chambers's formula was summed over the electrons' semiclassical orbits on them, without magnetic breakdown. Except in any section on phonons, the scattering isn't calculated. Every state is assumed to have either the same mean free path λ or the same relaxation time, whose size then cancels from the weak-field Hall coefficient. In r²SCAN, PBEsol, LAK and HSE06 the sheets are the program's coarser ones, since the run with the usual ones failed. The Hall tensors for assumed scattering in r²SCAN, PBEsol, LAK and HSE06, at 295 K, and any bands' parts of them, come instead from further runs, in which our own code summed the weak-field limit of Chambers's formula over the sheets' triangles, with no orbits. Those sheets were cut at the usual accuracy, though in r²SCAN, PBEsol and HSE06 without the program's optional refinement.", "definitions": "The Hall tensor R is that of E = (R B) × J, and is negative for electrons. Its mean is a third of its trace. The Hall density is 1/|eR|, from that mean, and counts the carriers only for a single round pocket. ρλ is the resistivity times an equal path, and its mean is that of the mean conductivity. The Hall mobility is the size of the mean R over the mean resistivity, so in an anisotropic metal it mixes directions. It's left out where the anisotropy is extreme, or puts it above the mobility for every choice of axes. The ballistic conductance is per area of the named plane. x lies along a, y in the plane of a and b, and z at right angles to both.", "tests": "Our tests, as shares of a Hall tensor's largest component (or of 0.5e-10 m³/C, if that is more), for assumed scattering: in the main method, finer meshes and sheets moved about 4,000 metals' tensors at 0 K by a median 0.3%, about one in 100 by over 10%, and the worst by 56%. Our own sum over the triangles stands in for the orbits where the usual sheets failed, where ρλ differs over tenfold between directions, or where the tensors at 0 and 295 K lie very far apart. In PBEsol, VASP with BoltzTraP2 repeated 131 cells of up to 8 atoms within a median 2.5% for equal paths and 5% for equal times, though a tenth were over about 20% off, and the worst 73%. The finer settings moved the mean transverse magnetoresistance at 100 T nm by a median 0.3% of itself and up to 20%, where it's over 0.001%. HSE06's k-mesh is twice as coarse as the others', and neither it nor the phonons' meshes were tested.", "lab_check": "Our Hall coefficients missed their lab check, which was fixed beforehand for equal paths. In 15 nonmagnetic compounds at room temperature, two of them silicides and none an aluminide, the main method's differed from the measured ones by a median 59%, with one sign wrong, and 5 of 14 elements' signs were wrong too. For equal times the compounds' differed by 57%, with no sign wrong. With the phonons' own scattering they differed by 39%, with no sign wrong, in the 14 that gave a value. Most of the measurements are of films or were read off figures, and three doubtful ones were left out. Other studies of three of our worst misses, which we looked for only afterwards, differ from those used by up to tenfold and lie nearer to ours, so these figures may overstate our errors up to twofold.", "doubts": ["Some of these results are doubtful; see the notes after them."], "with_the_phonons'_scattering": "Its phonons weren't calculated, so its stability is unchecked too.", "Hall_coefficient_at_295_K_for_assumed_scattering_1e-10_m3_C": {"r²SCAN": {"equal_mean_free_paths": {"field along a": -0.943, "field along c": -1.04, "mean": -0.975}, "equal_relaxation_times": {"field along a": 1.62, "field along c": 3.52, "mean": 2.25}}, "PBEsol": {"equal_mean_free_paths": {"field along a": -0.396, "field along c": -0.818, "mean": -0.537}, "equal_relaxation_times": {"field along a": 0.417, "field along c": 2.35, "mean": 1.06}}, "LAK": {"equal_mean_free_paths": {"field along a": -0.872, "field along c": -1.16, "mean": -0.967}, "equal_relaxation_times": {"field along a": 2.19, "field along c": 3.87, "mean": 2.75}}, "HSE06": {"equal_mean_free_paths": {"field along a": -1.52, "field along c": -1.0, "mean": -1.35}, "equal_relaxation_times": {"field along a": 2.34, "field along c": 4.11, "mean": 2.93}}, "r²SCAN with spin–orbit coupling": {"equal_mean_free_paths": {"field along a": -1.02, "field along c": -1.28, "mean": -1.11}, "equal_relaxation_times": {"field along a": 1.1, "field along c": 2.85, "mean": 1.69}}}, "its_mean_for_equal_paths": {"sign": "All 5 methods with a value have it negative, though they share that assumption.", "range_across_methods_1e-10_m3_C": 0.813, "as_percent_of_their_mean_size": 82.0, "equal_times_give_the_opposite_sign_in": ["r²SCAN", "PBEsol", "LAK", "HSE06", "r²SCAN with spin–orbit coupling"]}, "by_band_in_r²SCAN_for_equal_paths": {"about": "The bands near the Fermi level, upwards in energy, but for those with next to no part. Two that a screw axis sticks together on a face of the zone count as one.", "bands": [{"percent_of_the_conductivity": 6.4, "part_of_the_mean_Hall_coefficient_1e-10_m3_C": 1.33}, {"percent_of_the_conductivity": 38.0, "part_of_the_mean_Hall_coefficient_1e-10_m3_C": 4.78}, {"percent_of_the_conductivity": 55.6, "part_of_the_mean_Hall_coefficient_1e-10_m3_C": -7.08}]}, "magnetoresistance": {"about": "The rise of the resistivity in a field, in % and to no finer than 0.001, for equal paths. It depends only on the field times the path. A mean is over fields and currents along x, y and z. These values have no lab check.", "transverse_mean": {"r²SCAN": {"100 T nm": 1.2, "1000 T nm": 43.0}, "PBEsol": {"100 T nm": 1.4, "1000 T nm": 45.0}, "LAK": {"100 T nm": 1.2, "1000 T nm": 43.0}, "HSE06": {"100 T nm": 1.2, "1000 T nm": 45.0}, "r²SCAN with spin–orbit coupling": {"100 T nm": 0.91, "1000 T nm": 42.0}}, "longitudinal_mean": {"r²SCAN": {"100 T nm": 0.32, "1000 T nm": 6.9}, "PBEsol": {"100 T nm": 0.34, "1000 T nm": 7.1}, "LAK": {"100 T nm": 0.32, "1000 T nm": 7.1}, "HSE06": {"100 T nm": 0.32, "1000 T nm": 7.1}, "r²SCAN with spin–orbit coupling": {"100 T nm": 0.21, "1000 T nm": 6.5}}, "in_r²SCAN_at_100_T_nm": {"field along x": {"current along x": 0.38, "current along y": 1.0, "current along z": 1.6}, "field along y": {"current along x": 1.0, "current along y": 0.39, "current along z": 1.6}, "field along z": {"current along x": 0.95, "current along y": 0.95, "current along z": 0.19}}}, "Fermi_surface": {"r²SCAN": {"rho_lambda_1e-16_ohm_m2": {"along a": 20.0, "along c": 34.4, "mean": 23.3}, "mean_speed_1e5_m_s": 6.5, "ballistic_conductance_1e15_S_m2": {"(0001)": 0.223, "(10-10)": 0.339, "(11-20)": 0.348, "(10-11)": 0.334}}, "PBEsol": {"rho_lambda_1e-16_ohm_m2": {"along a": 18.4, "along c": 32.8, "mean": 21.6}, "mean_speed_1e5_m_s": 6.08, "ballistic_conductance_1e15_S_m2": {"(0001)": 0.233, "(10-10)": 0.366, "(11-20)": 0.377, "(10-11)": 0.361}}, "LAK": {"rho_lambda_1e-16_ohm_m2": {"along a": 20.2, "along c": 34.5, "mean": 23.5}, "mean_speed_1e5_m_s": 6.49, "ballistic_conductance_1e15_S_m2": {"(0001)": 0.222, "(10-10)": 0.336, "(11-20)": 0.344, "(10-11)": 0.331}}, "HSE06": {"rho_lambda_1e-16_ohm_m2": {"along a": 22.5, "along c": 36.9, "mean": 25.8}, "mean_speed_1e5_m_s": 7.55, "ballistic_conductance_1e15_S_m2": {"(0001)": 0.211, "(10-10)": 0.306, "(11-20)": 0.313, "(10-11)": 0.3}}, "r²SCAN with spin–orbit coupling": {"rho_lambda_1e-16_ohm_m2": {"along a": 20.2, "along c": 35.2, "mean": 23.6}, "mean_speed_1e5_m_s": 6.42, "ballistic_conductance_1e15_S_m2": {"(0001)": 0.222, "(10-10)": 0.338, "(11-20)": 0.347, "(10-11)": 0.329}}}, "at_0_K": {"Hall_coefficient_1e-10_m3_C": {"r²SCAN": {"equal_mean_free_paths": {"field along a": -0.981, "field along c": -1.02, "mean": -0.996}, "equal_relaxation_times": {"field along a": 1.59, "field along c": 3.54, "mean": 2.24}}}, "largest_change_of_a_component_with_finer_meshes_and_sheets_in_r²SCAN": {"equal_mean_free_paths": {"1e-10_m3_C": 0.005, "percent_of_the_largest_component": 0.4}, "equal_relaxation_times": {"1e-10_m3_C": 0.013, "percent_of_the_largest_component": 0.4}}}, "copper_calculated_likewise": {"Hall_coefficient_at_295_K_1e-10_m3_C": {"with_the_phonons'_scattering": {"r²SCAN": -0.399, "PBEsol": -0.389, "RPBE": -0.477}, "equal_mean_free_paths": {"r²SCAN": -0.357, "PBEsol": -0.358, "LAK": -0.35, "HSE06": -0.375}, "equal_relaxation_times": {"r²SCAN": -0.452, "PBEsol": -0.453, "LAK": -0.444, "HSE06": -0.472}}, "transverse_magnetoresistance_at_100_T_nm_percent": {"r²SCAN": 0.027, "PBEsol": 0.027, "LAK": 0.027, "HSE06": 0.028}}, "structure_in_r²SCAN": {"conventional_cell": {"lengths_A": [4.4502, 4.4502, 7.1685], "angles_deg": [90.0, 90.0, 120.0]}, "primitive_vectors_A": [[4.4502, 0.0, 0.0], [-2.2251, 3.854, 0.0], [0.0, 0.0, 7.1685]], "fractional_sites": [["Lu", 0.0, 0.0, 0.0], ["Lu", 0.0, 0.0, 0.5], ["Cu", 0.3333, 0.6667, 0.25], ["Cu", 0.6667, 0.3333, 0.75], ["Sn", 0.3333, 0.6667, 0.75], ["Sn", 0.6667, 0.3333, 0.25]]}, "notes_on_the_results": {"doubts": ["The mean Hall coefficient's sign depends on the scattering: r²SCAN's for equal paths is the opposite of that for equal times, and so may be wrong.", "In r²SCAN its bands' parts of the mean Hall coefficient for equal paths nearly cancel, so unequal scattering could change even its sign."]}, "run_times": ["r²SCAN relaxation of the crystal, with a search for lower electronic states, in our DFT code (6 atoms): 232 s on 32 vCPUs (Intel Xeon).", "r²SCAN Fermi sheets at 295 K, with their orbits in a magnetic field, in our DFT code, in which at least one calculation stopped for want of memory: 46 s on 16 vCPUs (AMD EPYC).", "r²SCAN Fermi sheets at 295 K, with their orbits in a magnetic field, in our DFT code (6 atoms): 90 s on 16 vCPUs (Intel Xeon).", "r²SCAN Fermi sheets at 0 K, with their orbits in a magnetic field, in our DFT code, 2 runs (6 atoms): 35 to 57 s each on 16 vCPUs (AMD EPYC 9755, Intel Xeon).", "PBEsol Fermi sheets at 295 K, with their orbits in a magnetic field, in our DFT code, in which at least one calculation stopped for want of memory: 66 s on 16 vCPUs (AMD EPYC 9755).", "PBEsol Fermi sheets at 295 K, with their orbits in a magnetic field, in our DFT code (6 atoms): 83 s on 16 vCPUs (Intel Xeon).", "LAK Fermi sheets at 295 K, with their orbits in a magnetic field, in our DFT code, in which at least one calculation stopped for want of memory: 138 s on 16 vCPUs (Intel Xeon).", "LAK Fermi sheets at 295 K, with their orbits in a magnetic field, in our DFT code (6 atoms): 44 s on 16 vCPUs (AMD EPYC).", "HSE06 Fermi sheets at 295 K, with their orbits in a magnetic field, in our DFT code, in which at least one calculation stopped for want of memory: 171 s on 16 vCPUs (Intel Xeon).", "HSE06 Fermi sheets at 295 K, with their orbits in a magnetic field, in our DFT code (6 atoms): 32 s on 16 vCPUs (Intel Xeon).", "r²SCAN with spin–orbit coupling Fermi sheets at 295 K, with their orbits in a magnetic field, in our DFT code (6 atoms): 104 s on 16 vCPUs (Intel Xeon).", "r²SCAN Fermi sheets at 295 K, for the sum over their triangles, in our DFT code (6 atoms): 13 s on 16 vCPUs (AMD EPYC).", "PBEsol Fermi sheets at 295 K, for the sum over their triangles, in our DFT code (6 atoms): 18 s on 16 vCPUs (AMD EPYC).", "LAK Fermi sheets at 295 K, for the sum over their triangles, in our DFT code, 2 runs (6 atoms): 58 to 125 s each on 16 vCPUs (AMD EPYC, Intel Xeon).", "HSE06 Fermi sheets at 295 K, for the sum over their triangles, in our DFT code (6 atoms): 31 s on 16 vCPUs (AMD EPYC)."]}